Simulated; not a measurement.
{"material": "β-Al₁.₂₅In₀.₂₅Ga₀.₅O₃/β-Al₁.₅In₀.₅O₃ on β-Ga₂O₃(−201)", "family": "junctions of β-Ga₂O₃'s alloys", "design": {"substrate": "beta-Ga2O3", "face": "-201", "first": "beta-Al1.25In0.25Ga0.5O3", "second": "beta-Al1.5In0.5O3"}, "junction": "β-Al₁.₂₅In₀.₂₅Ga₀.₅O₃/β-Al₁.₅In₀.₅O₃ on β-Ga₂O₃(−201)", "structure": "β-gallia", "substrate": "β-Ga₂O₃", "face": "(−201)", "method": {"program": "dft", "version": "0.2.0 for most permittivities and relaxations of superlattices", "settings": "PAW at 520 eV. Each layer is relaxed in r²SCAN as a strained bulk crystal. Its band edges are those of a dielectric-dependent hybrid, which is PBE0 with its share of exact exchange set once to the inverse of the layer's electronic permittivity in r²SCAN. r²SCAN adds the shifts from a finer k-mesh and from spin–orbit coupling. The potentials at the atoms of an r²SCAN superlattice line up the two layers, whose middles are held while the interfaces relax, and the barriers are the mean of its two interfaces'."}, "check_against_measurements": {"summary": "The barrier for electrons was compared with 10 measured junctions of β-(Al,Ga)₂O₃ on β-Ga₂O₃ (Bhuiyan et al., 2020, 2021 and 2023; Wakabayashi et al., 2018), each a valence offset from photoemission plus measured gaps, with up to 52% Al, which was rounded to eighths. Its mean error was 0.07 eV in a value and 0.12 eV in a change between two junctions, but nine of the ten come from one laboratory and are uncertain by 0.15 to 0.2 eV, and four are on (100), which isn't offered here since its calculated value depends by up to 0.2 eV on where the alloy's cell is cut. The barrier for holes, on which the type of alignment rests, failed its check, and the face's effect, alloys with In or more Al, other substrates and the gaps are unchecked.", "properties": {"barrier for electrons": {"bar": "met", "least_change_taken_as_resolved": "0.2 eV"}}, "failed": {"barrier for holes": "an error in a change of 0.133 eV, against a bar of 0.06 and 0.125 for predicting no change"}}, "warnings": "An alloy is one small ordered cell, the interfaces are undoped, and the atoms don't vibrate. Whether a layer could be grown, or would relax its strain, separate or take another structure, is untested.", "definitions": "The barrier for electrons is the second layer's conduction edge less the first's, and that for holes is the first's valence edge less the second's. Of the four methods, the last is the result, and the only one that the check against measurements speaks of. The substrate only sets the lattice in the plane. Strain is positive under tension, against a lattice that in an alloy is interpolated linearly between calculated ones.", "barriers_from_the_first_layer_into_the_second_eV": {"r²SCAN": {"electrons": 0.266, "holes": -0.17}, "HSE06": {"electrons": 0.223, "holes": -0.164}, "dielectric-dependent hybrid": {"electrons": 0.251, "holes": -0.103}, "that hybrid with spin–orbit coupling": {"electrons": 0.251, "holes": -0.102}}, "calculated_alignment": "staggered (type II)", "layers": [{"material": "β-Al₁.₂₅In₀.₂₅Ga₀.₅O₃", "is_an_ordered_model_of_an_alloy": true, "strains_along_the_cell_vectors_in_the_plane_percent": [0.58, 1.13], "principal_strains_in_the_plane_percent": [0.58, 1.13], "strain_along_the_growth_percent": -0.6, "mean_bonds_A": {"In–O": 2.133, "Al–O": 1.959, "Al–O in tetrahedra": 1.786, "Ga–O in tetrahedra": 1.841}, "electronic_permittivity_r2scan": 3.32, "share_of_exact_exchange": 0.302, "orbitals_of_the_edges_r2scan": {"valence": {"O 2p": 0.978, "Al 3p": 0.013}, "conduction": {"O 2s": 0.278, "O 2p": 0.112, "In 5s": 0.177, "In 5p": 0.006, "Al 3s": 0.158, "Al 3p": 0.015, "Ga 4s": 0.25}}, "gap_eV": {"r²SCAN": 3.594, "HSE06": 4.688, "dielectric-dependent hybrid": 5.958, "that hybrid with spin–orbit coupling": 5.958}, "structure_before_relaxing_A": {"symbols": ["O", "O", "O", "O", "O", "O", "O", "O", "O", "O", "O", "O", "In", "Al", "Al", "Al", "Al", "Ga", "Al", "Ga"], "cell": [[14.736743, 0.0, 0.0], [0.0, 3.039, 0.0], [3.374731, 0.0, 4.610527]], "positions": [[3.281773, 0.0, 1.000484], [10.650145, 1.5195, 1.000484], [13.047622, 0.0, 1.014316], [5.67925, 1.5195, 1.014316], [8.203728, 0.0, 1.22179], [15.5721, 1.5195, 1.22179], [9.907746, 0.0, 3.388737], [2.539374, 1.5195, 3.388737], [5.063853, 0.0, 3.596211], [12.432225, 1.5195, 3.596211], [14.829701, 0.0, 3.610043], [7.461329, 1.5195, 3.610043], [5.030741, 0.0, 0.027663], [12.399113, 1.5195, 0.027663], [13.080733, 0.0, 4.582864], [5.712362, 1.5195, 4.582864], [14.709708, 0.0, 1.775053], [7.341336, 1.5195, 1.775053], [3.401766, 0.0, 2.835474], [10.770138, 1.5195, 2.835474]]}, "structure_after_relaxing_A": {"symbols": ["O", "O", "O", "O", "O", "O", "O", "O", "O", "O", "O", "O", "In", "Al", "Al", "Al", "Al", "Ga", "Al", "Ga"], "cell": [[14.736743, 0.0, 0.0], [0.0, 3.039, 0.0], [3.447708, 0.0, 4.60645]], "positions": [[3.0753, 0.0, 1.084934], [10.786564, 1.5195, 0.924691], [13.107304, 0.0, 0.940827], [5.779257, 1.5195, 1.164332], [8.39923, 0.0, 1.19437], [15.461669, 1.5195, 1.250026], [10.146071, 0.0, 3.333217], [2.551399, 1.5195, 3.383127], [4.890428, 0.0, 3.708285], [12.624684, 1.5195, 3.63986], [14.911138, 0.0, 3.560361], [7.292937, 1.5195, 3.579047], [4.986495, 0.0, 0.007771], [12.436574, 1.5195, -0.031652], [13.289766, 0.0, 4.57305], [5.584055, 1.5195, 4.620743], [14.695327, 0.0, 1.755765], [7.491988, 1.5195, 1.723781], [3.319764, 0.0, 2.875812], [11.014566, 1.5195, 2.776159]]}}, {"material": "β-Al₁.₅In₀.₅O₃", "is_an_ordered_model_of_an_alloy": true, "strains_along_the_cell_vectors_in_the_plane_percent": [-0.7, 0.13], "principal_strains_in_the_plane_percent": [-0.7, 0.13], "strain_along_the_growth_percent": 0.64, "mean_bonds_A": {"In–O": 2.135, "Al–O": 1.966, "Al–O in tetrahedra": 1.773}, "electronic_permittivity_r2scan": 3.22, "share_of_exact_exchange": 0.311, "orbitals_of_the_edges_r2scan": {"valence": {"O 2p": 0.969, "Al 3p": 0.02}, "conduction": {"O 2s": 0.283, "O 2p": 0.094, "In 5s": 0.316, "In 5p": 0.022, "Al 3s": 0.277, "Al 3p": 0.008}}, "gap_eV": {"r²SCAN": 3.689, "HSE06": 4.748, "dielectric-dependent hybrid": 6.105, "that hybrid with spin–orbit coupling": 6.107}, "structure_before_relaxing_A": {"symbols": ["O", "O", "O", "O", "O", "O", "O", "O", "O", "O", "O", "O", "In", "Al", "In", "Al", "Al", "Al", "Al", "Al"], "cell": [[14.736743, 0.0, 0.0], [0.0, 3.039, 0.0], [3.419624, 0.0, 4.662337]], "positions": [[3.291515, 0.0, 1.011727], [10.659887, 1.5195, 1.011727], [13.057498, 0.0, 1.025714], [5.689126, 1.5195, 1.025714], [8.215625, 0.0, 1.235519], [15.583997, 1.5195, 1.235519], [9.940742, 0.0, 3.426818], [2.57237, 1.5195, 3.426818], [5.098869, 0.0, 3.636623], [12.467241, 1.5195, 3.636623], [14.864852, 0.0, 3.65061], [7.496481, 1.5195, 3.65061], [5.031011, 0.0, 0.027974], [12.399382, 1.5195, 0.027974], [13.125357, 0.0, 4.634363], [5.756985, 1.5195, 4.634363], [14.726992, 0.0, 1.795], [7.35862, 1.5195, 1.795], [3.429376, 0.0, 2.867337], [10.797747, 1.5195, 2.867337]]}, "structure_after_relaxing_A": {"symbols": ["O", "O", "O", "O", "O", "O", "O", "O", "O", "O", "O", "O", "In", "Al", "In", "Al", "Al", "Al", "Al", "Al"], "cell": [[14.736743, 0.0, 0.0], [0.0, 3.039, 0.0], [3.430259, 0.0, 4.684095]], "positions": [[3.108828, -0.0, 1.102677], [10.919621, 1.5195, 1.043798], [13.232139, 0.0, 0.911394], [5.725048, 1.5195, 1.155835], [8.078331, -0.0, 1.393071], [15.531654, 1.5195, 1.266395], [10.088671, 0.0, 3.291024], [2.635349, 1.5195, 3.4177], [4.934863, -0.0, 3.772701], [12.441954, 1.5195, 3.52826], [15.058174, 0.0, 3.581418], [7.247382, 1.5195, 3.640297], [4.973651, -0.0, -0.023562], [12.570329, 1.5195, -0.033786], [13.193351, 0.0, 4.707657], [5.596673, 1.5195, 4.717881], [14.787523, 0.0, 1.78316], [7.28873, 1.5195, 1.870573], [3.379479, -0.0, 2.900934], [10.878273, 1.5195, 2.813522]]}}], "superlattice": {"thicknesses_A": {"β-Al₁.₂₅In₀.₂₅Ga₀.₅O₃": 13.8, "β-Al₁.₅In₀.₅O₃": 14.1}, "atoms_held": [1, 4, 7, 10, 13, 16, 19, 22, 25, 28, 31, 34, 37, 40, 43, 46, 49, 52, 55, 58, 61, 64, 67, 70, 73, 76, 79, 82, 85, 88, 91, 94, 97, 100, 103, 106, 109, 112, 115, 118], "structure_before_relaxing_A": {"symbols": ["O", "O", "O", "O", "O", "O", "O", "O", "O", "O", "O", "O", "O", "O", "O", "O", "O", "O", "O", "O", "O", "O", "O", "O", "O", "O", "O", "O", "O", "O", "O", "O", "O", "O", "O", "O", "In", "In", "In", "Al", "Al", "Al", "Al", "Al", "Al", "Al", "Al", "Al", "Al", "Al", "Al", "Ga", "Ga", "Ga", "Al", "Al", "Al", "Ga", "Ga", "Ga", "O", "O", "O", "O", "O", "O", "O", "O", "O", "O", "O", "O", "O", "O", "O", "O", "O", "O", "O", "O", "O", "O", "O", "O", "O", "O", "O", "O", "O", "O", "O", "O", "O", "O", "O", "O", "In", "In", "In", "Al", "Al", "Al", "In", "In", "In", "Al", "Al", "Al", "Al", "Al", "Al", "Al", "Al", "Al", "Al", "Al", "Al", "Al", "Al", "Al"], "cell": [[14.736743, 0.0, 0.0], [0.0, 3.039, 0.0], [5.897158, 0.0, 27.871635]], "positions": [[3.0753, 0.0, 1.084934], [6.523008, 0.0, 5.691384], [9.970716, 0.0, 10.297834], [10.786564, 1.5195, 0.924691], [14.234272, 1.5195, 5.531141], [2.945237, 1.5195, 10.137591], [13.107304, 0.0, 0.940827], [1.818269, 0.0, 5.547277], [5.265977, 0.0, 10.153727], [5.779257, 1.5195, 1.164332], [9.226965, 1.5195, 5.770782], [12.674673, 1.5195, 10.377232], [8.39923, 0.0, 1.19437], [11.846938, 0.0, 5.80082], [15.294646, 0.0, 10.40727], [0.724926, 1.5195, 1.250026], [4.172634, 1.5195, 5.856476], [7.620342, 1.5195, 10.462926], [10.146071, 0.0, 3.333217], [13.593779, 0.0, 7.939667], [17.041487, 0.0, 12.546117], [2.551399, 1.5195, 3.383127], [5.999107, 1.5195, 7.989577], [9.446815, 1.5195, 12.596027], [4.890428, 0.0, 3.708285], [8.338136, 0.0, 8.314735], [11.785844, 0.0, 12.921185], [12.624684, 1.5195, 3.63986], [16.072392, 1.5195, 8.24631], [4.783357, 1.5195, 12.85276], [14.911138, 0.0, 3.560361], [3.622103, 0.0, 8.166811], [7.069811, 0.0, 12.773261], [7.292937, 1.5195, 3.579047], [10.740645, 1.5195, 8.185497], [14.188353, 1.5195, 12.791947], [4.986495, 0.0, 0.007771], [8.434203, 0.0, 4.614221], [11.881911, 0.0, 9.220671], [18.333732, 1.5195, 27.839983], [1.147539, 1.5195, 4.574798], [4.595247, 1.5195, 9.181248], [13.289766, 0.0, 4.57305], [2.000731, 0.0, 9.1795], [5.448439, 0.0, 13.78595], [5.584055, 1.5195, 4.620743], [9.031763, 1.5195, 9.227193], [12.479471, 1.5195, 13.833643], [14.695327, 0.0, 1.755765], [3.406292, 0.0, 6.362215], [6.854, 0.0, 10.968665], [7.491988, 1.5195, 1.723781], [10.939696, 1.5195, 6.330231], [14.387404, 1.5195, 10.936681], [3.319764, 0.0, 2.875812], [6.767472, 0.0, 7.482262], [10.21518, 0.0, 12.088712], [11.014566, 1.5195, 2.776159], [14.462274, 1.5195, 7.382609], [3.173239, 1.5195, 11.989059], [13.451952, 0.0, 14.922027], [16.882211, 0.0, 19.606122], [5.575727, 0.0, 24.290217], [6.526002, 1.5195, 14.863148], [9.956261, 1.5195, 19.547243], [13.38652, 1.5195, 24.231338], [8.83852, 0.0, 14.730744], [12.268779, 0.0, 19.414839], [15.699038, 0.0, 24.098934], [16.068172, 1.5195, 14.975185], [4.761688, 1.5195, 19.65928], [8.191947, 1.5195, 24.343375], [3.684712, 0.0, 15.212421], [7.114971, 0.0, 19.896516], [10.54523, 0.0, 24.580611], [11.138035, 1.5195, 15.085745], [14.568294, 1.5195, 19.76984], [17.998553, 1.5195, 24.453935], [5.695052, 0.0, 17.110374], [9.125311, 0.0, 21.794469], [12.55557, 0.0, 26.478564], [12.978473, 1.5195, 17.23705], [16.408732, 1.5195, 21.921145], [19.838991, 1.5195, 26.60524], [15.277987, 0.0, 17.592051], [18.708246, 0.0, 22.276146], [7.401762, 0.0, 26.960241], [8.048335, 1.5195, 17.34761], [11.478594, 1.5195, 22.031705], [14.908853, 1.5195, 26.7158], [10.664555, 0.0, 17.400768], [14.094814, 0.0, 22.084863], [17.525073, 0.0, 26.768958], [17.590506, 1.5195, 17.459647], [6.284022, 1.5195, 22.143742], [9.714281, 1.5195, 26.827837], [15.316775, 0.0, 13.795788], [4.010291, 0.0, 18.479883], [7.44055, 0.0, 23.163978], [8.17671, 1.5195, 13.785564], [11.606969, 1.5195, 18.469659], [15.037228, 1.5195, 23.153754], [8.799732, 0.0, 18.527007], [12.229991, 0.0, 23.211102], [9.763092, 0.0, 0.023562], [15.939797, 1.5195, 18.537231], [19.370056, 1.5195, 23.221326], [2.166414, 1.5195, 0.033786], [10.393904, 0.0, 15.60251], [13.824163, 0.0, 20.286605], [17.254422, 0.0, 24.9707], [17.631854, 1.5195, 15.689923], [6.32537, 1.5195, 20.374018], [9.755629, 1.5195, 25.058113], [13.722603, 0.0, 16.720284], [17.152862, 0.0, 21.404379], [5.846378, 0.0, 26.088474], [6.484654, 1.5195, 16.632872], [9.914913, 1.5195, 21.316967], [13.345172, 1.5195, 26.001062]]}, "structure_after_relaxing_A": {"symbols": ["O", "O", "O", "O", "O", "O", "O", "O", "O", "O", "O", "O", "O", "O", "O", "O", "O", "O", "O", "O", "O", "O", "O", "O", "O", "O", "O", "O", "O", "O", "O", "O", "O", "O", "O", "O", "In", "In", "In", "Al", "Al", "Al", "Al", "Al", "Al", "Al", "Al", "Al", "Al", "Al", "Al", "Ga", "Ga", "Ga", "Al", "Al", "Al", "Ga", "Ga", "Ga", "O", "O", "O", "O", "O", "O", "O", "O", "O", "O", "O", "O", "O", "O", "O", "O", "O", "O", "O", "O", "O", "O", "O", "O", "O", "O", "O", "O", "O", "O", "O", "O", "O", "O", "O", "O", "In", "In", "In", "Al", "Al", "Al", "In", "In", "In", "Al", "Al", "Al", "Al", "Al", "Al", "Al", "Al", "Al", "Al", "Al", "Al", "Al", "Al", "Al"], "cell": [[14.736743, 0.0, 0.0], [0.0, 3.039, 0.0], [5.897158, 0.0, 27.871635]], "positions": [[3.066453, -0.0, 1.072229], [6.523008, 0.0, 5.691384], [9.974221, -0.0, 10.309305], [10.964237, 1.5195, 0.969901], [14.234272, 1.5195, 5.531141], [2.950248, 1.5195, 10.140786], [13.205957, 0.0, 0.884806], [1.818269, 0.0, 5.547277], [5.271712, -0.0, 10.170523], [5.624353, 1.5195, 1.134034], [9.226965, 1.5195, 5.770782], [12.68856, 1.5195, 10.384922], [8.155839, -0.0, 1.31023], [11.846938, 0.0, 5.80082], [15.293253, 0.0, 10.402653], [0.76165, 1.5195, 1.25848], [4.172634, 1.5195, 5.856476], [7.619842, 1.5195, 10.482926], [10.12578, -0.0, 3.298059], [13.593779, 0.0, 7.939667], [17.023003, -0.0, 12.53205], [2.559304, 1.5195, 3.381463], [5.999107, 1.5195, 7.989577], [9.436447, 1.5195, 12.613884], [4.897346, 0.0, 3.706559], [8.338136, 0.0, 8.314735], [11.800025, 0.0, 12.933818], [12.641672, 1.5195, 3.660159], [16.072392, 1.5195, 8.24631], [4.740991, 1.5195, 12.919737], [14.919132, 0.0, 3.56307], [3.622103, 0.0, 8.166811], [7.038981, -0.0, 12.825637], [7.243009, 1.5195, 3.646178], [10.740645, 1.5195, 8.185497], [14.213595, 1.5195, 12.816235], [4.933807, -0.0, -0.076256], [8.434203, 0.0, 4.614221], [11.88485, -0.0, 9.239107], [18.466459, 1.5195, 27.783145], [1.147539, 1.5195, 4.574798], [4.601481, 1.5195, 9.195849], [13.3067, 0.0, 4.591042], [2.000731, 0.0, 9.1795], [5.404703, -0.0, 13.846945], [5.57771, 1.5195, 4.65076], [9.031763, 1.5195, 9.227193], [12.50517, 1.5195, 13.845541], [14.741433, 0.0, 1.755979], [3.406292, 0.0, 6.362215], [6.856428, -0.0, 11.009283], [7.276657, 1.5195, 1.816237], [10.939696, 1.5195, 6.330231], [14.400069, 1.5195, 10.960469], [3.330972, 0.0, 2.862684], [6.767472, 0.0, 7.482262], [10.213327, -0.0, 12.114465], [11.042417, 1.5195, 2.815758], [14.462274, 1.5195, 7.382609], [3.160273, 1.5195, 11.998603], [13.458354, 0.0, 14.933367], [16.882211, 0.0, 19.606122], [5.570959, 0.0, 24.276491], [6.355418, 1.5195, 14.823324], [9.956261, 1.5195, 19.547243], [13.379749, 1.5195, 24.227118], [8.748798, -0.0, 14.776625], [12.268779, 0.0, 19.414839], [15.690752, -0.0, 24.085157], [16.207001, 1.5195, 14.994364], [4.761688, 1.5195, 19.65928], [8.176949, 1.5195, 24.332746], [3.916178, 0.0, 15.098962], [7.114971, 0.0, 19.896516], [10.540326, -0.0, 24.577293], [11.103709, 1.5195, 15.079439], [14.568294, 1.5195, 19.76984], [17.994806, 1.5195, 24.433635], [5.71321, 0.0, 17.144694], [9.125311, 0.0, 21.794469], [12.560437, 0.0, 26.481554], [12.975068, 1.5195, 17.241273], [16.408732, 1.5195, 21.921145], [19.846006, 1.5195, 26.582853], [15.277186, -0.0, 17.591606], [18.708246, 0.0, 22.276146], [7.382827, -0.0, 26.947436], [8.03929, 1.5195, 17.313566], [11.478594, 1.5195, 22.031705], [14.932469, 1.5195, 26.667695], [10.65822, -0.0, 17.397787], [14.094814, 0.0, 22.084863], [17.548905, 0.0, 26.719461], [17.64881, 1.5195, 17.393601], [6.284022, 1.5195, 22.143742], [9.680338, 1.5195, 26.799817], [15.361529, 0.0, 13.870839], [4.010291, 0.0, 18.479883], [7.437377, 0.0, 23.144688], [8.044915, 1.5195, 13.847123], [11.606969, 1.5195, 18.469659], [15.030719, 1.5195, 23.140464], [8.785339, -0.0, 18.506067], [12.229991, 0.0, 23.211102], [9.801029, 0.0, -0.029491], [15.944837, 1.5195, 18.512778], [19.370056, 1.5195, 23.221326], [2.135693, 1.5195, 0.019486], [10.350511, -0.0, 15.600823], [13.824163, 0.0, 20.286605], [17.250689, 0.0, 24.933156], [17.825207, 1.5195, 15.601131], [6.32537, 1.5195, 20.374018], [9.742083, 1.5195, 25.033117], [13.71463, -0.0, 16.73083], [17.152862, 0.0, 21.404379], [5.843854, 0.0, 26.061624], [6.455748, 1.5195, 16.606045], [9.914913, 1.5195, 21.316967], [13.352923, 1.5195, 25.993963]]}}, "run_times": ["r²SCAN relaxation of a strained layer in the DFT code (20 atoms): 44 s on 16 vCPUs (AMD EPYC).", "r²SCAN bands and permittivity of a strained layer in the DFT code (20 atoms): 147 s on 16 vCPUs (AMD EPYC).", "r²SCAN, HSE06, dielectric-dependent hybrid and spin–orbit levels of a strained layer in the DFT code (20 atoms): 56 s on 16 vCPUs (Intel Xeon).", "r²SCAN relaxation of a strained layer in the DFT code (20 atoms): 45 s on 16 vCPUs (AMD EPYC).", "r²SCAN bands and permittivity of a strained layer in the DFT code (20 atoms): 75 s on 16 vCPUs (AMD EPYC).", "r²SCAN, HSE06, dielectric-dependent hybrid and spin–orbit levels of a strained layer in the DFT code (20 atoms): 57 s on 16 vCPUs (AMD EPYC).", "r²SCAN relaxation of the superlattice (120 atoms): 58 s on 16 vCPUs (AMD EPYC)."]}